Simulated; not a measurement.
{"formula": "SrPtF6", "space_group": "P-31c", "property": "dielectric response", "method": {"name": "r²SCAN perturbation theory, at 0 K", "program": "dft", "known_error": "In our tests against measurements, in r²SCAN, electronic permittivities under 5, in transition metals' compounds, were typically 10% off (4 crystals), and static ones under 20 were 4% off (85, mostly measured at room temperature)."}, "notes": ["The indices and the reflectance, at normal incidence, hold well below the gap and above the vibrations, and the polarisability is by Clausius and Mossotti's relation. A single permittivity is a mean over directions, and the single index and the reflectance follow from the mean electronic permittivity. The principal indices are listed lowest first, and the birefringence is their spread.", "Tensors have x along a and y in the plane of a and b, and a Born tensor is that of the atom at its site's listed position, with a row for each direction of the field.", "The listed frequencies are harmonic, at Γ and transverse, with each degenerate set given once. Stability away from Γ wasn't calculated.", "The values leave out spin–orbit coupling.", "The remaining notes are on the crystal's structure and ground state.", "In our tests on compounds of Rh, Ir, Pd, Pt or Au with oxygen or a halogen, the gap in r²SCAN was typically 30 to 50% narrower than HSE06's, which may itself be too wide.", "With spin–orbit coupling a gap in r²SCAN is usually too narrow, so it needn't be nearer the real one than the gap without."], "caution": "The crystal's structure or ground state is in some doubt; see the notes after the results.", "values": {"static_permittivity": 4.87, "electronic_permittivity": 2.36, "ionic_permittivity": 2.51, "refractive_index": 1.54, "principal_refractive_indices": [1.526, 1.526, 1.556], "birefringence": 0.031, "reflectance_below_the_gap": 0.045, "electronic_polarisability_Å3_per_formula_unit": 9.35, "static_permittivity_tensor": [[4.66, 0, 0], [0, 4.66, 0], [0, 0, 5.28]], "electronic_permittivity_tensor": [[2.33, 0, 0], [0, 2.33, 0], [0, 0, 2.42]], "born_charges_e": [{"site": "Sr", "mean": 2.67, "tensor": [[2.54, 0, 0], [0, 2.54, 0], [0, 0, 2.92]]}, {"site": "Pt", "mean": 2.95, "tensor": [[2.86, 0.15, 0], [-0.15, 2.86, 0], [0, 0, 3.11]]}, {"site": "F", "mean": -0.94, "tensor": [[-0.85, 0.38, 0.46], [0.42, -0.95, -0.55], [0.49, -0.49, -1.01]]}], "infrared_active_frequencies_cm-1": [66, 127, 132, 219, 232, 253, 275, 288, 293, 557, 565, 568], "permittivity_that_each_adds": [0.01, 1.07, 0.64, 0.0, 0.0, 0.0, 0.12, 0.01, 0.14, 0.12, 0.2, 0.19], "other_optical_frequencies_cm-1": [47, 58, 85, 90, 130, 155, 161, 219, 224, 233, 258, 264, 281, 584, 587, 610, 610, 633], "highest_polar_longitudinal_frequency_cm-1": 635}, "structure": {"cell": {"a": 5.304, "c": 10.307}, "sites": [["Sr", "2c", "1/3", "2/3", 0.25], ["Pt", "2b", 0, 0, 0], ["F", "12i", 0.0259, 0.3066, 0.6118]], "relaxed_in": "r²SCAN", "starting_structure": "a calculated one from the Alexandria database"}, "ground_state": {"method": "r²SCAN", "program": "dft", "energy_above_hull_meV_per_atom": 36, "magnetic_order": "none"}, "notes_on_the_results": {"notes": ["Of the 2.51 that the ions add to the mean permittivity, 1.07 comes from the vibration at 127 cm⁻¹ (kinetic energy 72% Sr, 15% Pt and 13% F), 0.64 from that at 132 cm⁻¹ (66% Sr and 24% F) and 0.20 from that at 565 cm⁻¹ (82% F and 18% Pt). The polar vibrations' mean frequency, weighted by what each adds and taken over inverse squares, is 152 cm⁻¹.", "The lowest optical vibration's kinetic energy is 66% F and 34% Sr, and the highest one's 83% F and 17% Pt.", "The structure's symmetry forbids piezoelectricity.", "The remaining notes are on the crystal's structure and ground state.", "The crystal lies 36 meV per atom above another structure of this formula, one from our own calculations in space group R-3."]}, "run_times": {"this_property": ["r²SCAN DFPT Γ-point phonons, permittivity and Born charges with their ground state (16 atoms, 48 k-points, further k-points of its own for the field's response): 26 s on 16 vCPUs (AMD EPYC)."]}}